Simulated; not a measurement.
{"formula": "Zn3(AsO4)2·4H2O", "space_group": "P-1", "property": "Seebeck coefficient against doping and temperature", "of": {"carriers": "holes"}, "method": {"name": "Boltzmann equation at a constant relaxation time, on HSE06's bands with spin–orbit coupling", "program": "The DFT code and BoltzTraP2 26.3.1", "known_error": "In our only tests with gaps over 1 eV in r²SCAN, on three oxides and TiCoSb, whose gaps reach 2.2 eV, it fell short of all 14 measured coefficients, typically by a third. Our tests had bands that were fitted to HSE06's levels at fewer k-points."}, "notes": ["Each mass is that of one parabolic band with as many holes and the same conductivity or Seebeck coefficient.", "The values without an axis are for grains of all orientations side by side. In so low a symmetry the axes are the conductivity's principal ones, which are found anew at each doping and temperature.", "While one sign of carrier conducts, the coefficient depends on how the relaxation time changes with energy, and not on its length. The second set of values has scattering in proportion to the density of states, which in doped crystals missed measurements by more, nearly always falling short, and sometimes had the wrong sign.", "Doping only moves the Fermi level in the static crystal's bands, which is crude at 10²¹ per cm³. Phonon drag and polarons are left out, and whether the crystal can be so doped or so heated isn't calculated.", "The remaining notes are on the crystal's structure and ground state.", "The gap in r²SCAN is typically 20 to 30% too narrow, by our tests."], "caution": "Some of these results are doubtful; see the notes after them.", "structure": {"cell": {"a": 5.412, "b": 5.945, "c": 7.604, "alpha": 92.82, "beta": 94.98, "gamma": 90.96}, "sites": [["Zn", "1a", 0, 0, 0], ["Zn", "2i", 0.3133, 0.2407, 0.3979], ["H", "2i", 0.2462, 0.3949, 0.0312], ["H", "2i", 0.2481, 0.7692, 0.7734], ["H", "2i", 0.264, 0.3005, 0.8342], ["H", "2i", 0.3972, 0.7716, 0.9605], ["As", "2i", 0.164, 0.7391, 0.3696], ["O", "2i", 0.1395, 0.3052, 0.6065], ["O", "2i", 0.1894, 0.9732, 0.2486], ["O", "2i", 0.2291, 0.7617, 0.901], ["O", "2i", 0.2778, 0.5147, 0.2622], ["O", "2i", 0.2747, 0.2587, 0.9583], ["O", "2i", 0.33, 0.8031, 0.5645]], "relaxed_in": "r²SCAN", "starting_structure": "a calculated one from the Materials Project"}, "values": {"net_doping_per_cm3": [1e+18, 1e+19, 1e+20, 1e+21], "seebeck_coefficient_microvolt_per_K": {"300 K": [782, 584, 386, 192], "600 K": [842, 644, 446, 248], "900 K": [878, 680, 482, 284]}, "seebeck_coefficient_with_scattering_by_density_of_states_microvolt_per_K": {"300 K": [728, 530, 334, 156], "600 K": [822, 624, 426, 233], "900 K": [872, 673, 475, 279]}, "seebeck_coefficient_by_axis_microvolt_per_K": {"best conducting": {"300 K": [763, 565, 368, 182], "600 K": [836, 637, 439, 243], "900 K": [875, 676, 478, 280]}, "second": {"300 K": [808, 609, 410, 204], "600 K": [840, 641, 442, 242], "900 K": [864, 666, 467, 269]}, "third": {"300 K": [787, 588, 390, 196], "600 K": [860, 662, 463, 267], "900 K": [904, 705, 507, 309]}}, "conductivity_over_relaxation_time_1e18_per_ohm_m_s": {"300 K": [0.0035, 0.035, 0.34, 3.1], "600 K": [0.0023, 0.023, 0.23, 2.2], "900 K": [0.0019, 0.019, 0.18, 1.8]}, "conductivity_over_relaxation_time_by_axis_1e18_per_ohm_m_s": {"best conducting": {"300 K": [0.0049, 0.049, 0.48, 4.3], "600 K": [0.003, 0.03, 0.3, 2.9], "900 K": [0.0023, 0.023, 0.23, 2.2]}, "second": {"300 K": [0.0033, 0.033, 0.33, 3.2], "600 K": [0.0025, 0.025, 0.25, 2.3], "900 K": [0.0019, 0.019, 0.19, 1.8]}, "third": {"300 K": [0.0021, 0.021, 0.21, 1.9], "600 K": [0.0016, 0.016, 0.16, 1.5], "900 K": [0.0014, 0.014, 0.14, 1.3]}}, "fermi_level_below_the_valence_band_top_eV": {"300 K": [-0.18, -0.12, -0.06, 0.01], "600 K": [-0.41, -0.29, -0.17, -0.05], "900 K": [-0.66, -0.48, -0.3, -0.12]}, "conductivity_mass_in_electron_masses": {"300 K": [8.2, 8.2, 8.2, 9.0], "600 K": [12, 12, 12, 13], "900 K": [15, 15, 15, 16]}, "seebeck_mass_in_electron_masses": {"300 K": [9.4, 9.4, 9.4, 9.0], "600 K": [7.5, 7.5, 7.4, 7.2], "900 K": [6.6, 6.6, 6.5, 6.4]}, "highest_power_factor_over_relaxation_time_1e10_W_per_m_K2_s": {"300 K": 12, "600 K": 14, "900 K": 14}, "doping_at_that_power_factor_per_cm3": {"300 K": 1e+21, "600 K": 1e+21, "900 K": 1e+21}, "seebeck_coefficient_at_that_power_factor_microvolt_per_K": {"300 K": 192, "600 K": 248, "900 K": 284}, "gap_of_these_bands_eV": 5.2}, "ground_state": {"method": "r²SCAN", "program": "dft", "energy_above_hull_meV_per_atom": 0, "magnetic_order": "none"}, "notes_on_the_results": {"notes": ["The holes are so heavy that they may hop rather than move in bands, which the calculation assumes.", "HSE06's levels were calculated at every k-point. A rough fit to them, from r²SCAN's bands, served only to choose the first of those k-points.", "The bands have a gap of 5.20 eV, against a gap of 3.82 eV in r²SCAN with spin–orbit coupling.", "Within 0.3 eV of their top, the valence bands have maxima at the zone-boundary point k = (0.5, −0.5, 0) (one valley), at the zone-boundary point k = (0.5, −0.5, 0) (one valley, 0.07 eV lower) and at the zone-boundary point k = (0.5, 0, 0) (one valley, 0.29 eV lower). Here k is in the reciprocal axes of the conventional cell. Valleys with a barrier of under 15 meV between them count as one. Where two bands cross, the interpolation can make the crossing look like a valley.", "The sums count the calculated bands' states within 1.2 eV of the band edges, with BoltzTraP2's limit on the Fermi function's argument (fd._FD_XMAX) set to 60. For the second set, our script finds the mean squared velocity at each energy in bins of 0.005 meV, on up to eight randomly shifted k-meshes.", "BoltzTraP2 interpolated the bands from 238 k-points that symmetry leaves distinct, and misses further points near the edges by about 3 meV. As a check, the sums were repeated with those further points in the interpolation, with other random shifts. That changes the given tables of Seebeck coefficients and conductivities by 2% or less, with a coefficient's size taken as at least 86 μV/K and at most 500.", "The highest power factor is sought among the dopings of 10¹⁷ to 10²¹ per cm³ that give the coefficient the carriers' own sign, and leave the Fermi level within 0.5 eV of the gap. At 300, 600 and 900 K it is still rising at one of those limits."]}, "run_times": {"this_property": ["r²SCAN+SOC single point with band energies, 6 runs (25 atoms, 40 k-points): from 22 s (bands at 10 k-points) to 65 s (bands at 71 k-points) on 16 vCPUs, summing to 4.5 min.", "Gaussian-process model of a hybrid's correction to the bands, 4 runs: 2 to 3 s each on 4 vCPUs (AMD EPYC), summing to 10 s.", "HSE06+SOC single point with band energies, 3 runs (25 atoms, 18 k-points, light settings): from 65 s (bands at 12 k-points) to 3.0 min (bands at 18 k-points) on 16 vCPUs, summing to 5.4 min.", "HSE06+SOC single point with band energies, 4 runs (25 atoms, 18 k-points, bands at 80 k-points, light settings): 11 to 24 min each on 16 vCPUs (Intel Xeon), summing to 81 min.", "BoltzTraP2, band interpolation and Boltzmann transport, 2 runs (25 atoms, 13 bands): 34 s (238 irreducible k-points) and 34 s (278 irreducible k-points) on 4 vCPUs (Intel Xeon).", "BoltzTraP2, band interpolation and search for valleys (25 atoms, 13 bands, 238 irreducible k-points): 6 s on 4 vCPUs (Intel Xeon).", "Together these used 24 vCPU-hours."]}}